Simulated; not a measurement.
{"film": "amorphous In–Ga–Zn oxide (In:Ga:Zn = 1:3:6)", "defect": "one H in an oxygen vacancy", "method": "Plane-wave PAW DFT in VASP 6.6.1, with the potentials In_d, Ga_d_GW, Zn, O and H, at 450 eV, in a periodic amorphous cell of about 72 metal atoms, made self-consistent at the one k-point (¼, ¼, ¼). Each run begins with a rough one in PBEsol, which in a charged cell gives a BRMIX warning, as it starts from neutral atoms. Every run is a single point at a structure that r²SCAN relaxed in our DFT code, in a cell that a learned potential had quenched. A defect's structure is a minimum from a search about one site. It needn't be the lowest there, nor its charge the stable one. The cell has one defect for about 100 O, and a uniform background cancels any charge. Its O are matched to the perfect film's by the least movement, which also names any vacant site, and a distance from the defect is from the nearest of that site and its H. r²SCAN and LAK are meta-GGAs, and HSE06 is a screened hybrid. A quadrupole coupling, as NMR sees it, is C_Q = eQV_zz/h, where V_zz is the largest principal value in size of the electric field gradient at the nucleus, with the atoms at rest and no spin. η is that tensor's asymmetry, from 0 to 1, and near 1 the sign of C_Q means little. Q is 2.85783 for ²H, −25.58 for ¹⁷O, 772 for ¹¹⁵In, 107 for ⁷¹Ga and 122 for ⁶⁷Zn, in mb (Pyykkö, Mol. Phys. 116, 1328, 2018), the last good to 8%. The cores are frozen, so their polarisation is left out. The atoms described are any H, any hydroxyl's O, the nearest metal to any H on metal and, where electrons are trapped, the nearby metal or pair of metals whose spheres gain most s electrons in r²SCAN. Beside an H, those must also match the metals that hold the electrons in our DFT code. If that leaves no O or no metal, the most changed one is added, which is that within 4 Å whose 1s level the defect moves most, up or down. In, Ga and Zn count as bonded to O within 2.65, 2.35 and 2.5 Å, and to H within 2.45, 2.2 and 2.25, and H to O within 1.3.", "film's_making": "The film is modelled by 8 cubic, periodic and stoichiometric cells of 154 atoms, with no surface and no hydrogen of their own. A learned potential cooled each from a melt, at 10 K/ps from 1,900 to 700 K, at no pressure. r²SCAN relaxed the cells to zero pressure, though a cube keeps a shear stress of about 1 GPa, and aged them: it put a vacancy (neutral, and +2) or a proton at each O, or a hydride beside each metal atom, relaxed, undid that and relaxed again, and kept any form that was over 0.04 eV lower with no O–O or metal–metal bond. A wider search can still find lower ones. A sputtered or ALD film isn't made so, and its structure may differ.", "known_errors": "Against PySCF's r²SCAN with all electrons in 11 small molecules, the gradients at In, Ga and Zn were on average 10 to 12% too small with the usual potentials, and 2 to 4% with semicore ones, which free the next s and p shells. With either they were about 4% too small at O, and 3% too large at H. In four cells of amorphous InGaZnO₄, semicore potentials raised In's by 10%, Ga's by 9% and Zn's by 4%. No value here is corrected for that. In five defects' cells with the usual potentials, a cutoff of 600 eV or four k-points moved an element's in r²SCAN by under 1% on average. No larger cell was tried, and no second code has repeated a film.", "lab_check": "Against seven measured couplings of Zn, Ga and O in crystalline oxides and hydroxides, r²SCAN's median miss was 20%, which misses our bar of 15%, LAK's 20% and HSE06's 18%. r²SCAN's were 20 to 26% too small at three Ga, 43% at the one Zn, and up to 17% too large at three O. With semicore potentials, which we tried afterwards, its median miss was 18%. We found none at In or H, or in a film.", "series": "Quadrupole couplings: single H atoms in oxygen vacancies in amorphous In–Ga–Zn oxide (In:Ga:Zn = 1:3:6)", "cell": {"name": "cell 1, site 139", "atoms_with_no_defect": "In7 Ga21 Zn42 O84", "side_Å": 12.53, "film's_density_g/cm³": 5.44}, "charge": "−1", "hydrogen_is": "H on metal", "metals_about_the_vacant_site_in_the_perfect_film": "InGaZn", "atoms_within_4_Å_of_the_defect_or_described_below,_by_their_numbers_in_this_cell,_xyz_in_Å": "the vacant site: -0.52 -0.49 0.53; H 153: 0.00 0.00 0.00; Ga 9: 1.37 0.31 0.63; Zn 51: -1.43 -2.65 0.68; O 145: 0.12 -2.86 1.69; O 125: -2.28 0.72 -1.50; O 142: 1.35 0.56 2.46; O 95: 2.80 -0.77 0.14; O 119: 2.22 1.96 0.15; Zn 37: -0.35 0.77 3.37; O 87: -0.13 1.92 -2.47; O 121: -3.04 -2.13 1.62; O 104: -1.46 -0.82 3.58; Ga 16: -1.59 2.43 -1.45; In 6: -1.18 0.07 -3.14; Zn 28: 1.26 2.80 -1.39; O 81: -1.87 1.87 2.57; In 2: -3.20 0.02 2.55; O 132: -1.04 3.25 0.10; O 106: -0.61 -1.89 -2.80; Zn 66: -0.09 -2.25 3.52; O 115: -4.13 0.15 0.63; O 83: -2.10 -3.76 -0.75; Zn 61: -3.88 -0.37 -1.54; Ga 12: 3.42 -1.26 -1.56; Zn 68: -4.56 0.96 4.53", "about_this_form": ["In r²SCAN this form's highest filled level lies over the conduction edge or within 0.3 eV of it, so in a larger cell the band may take its electrons.", "Its H is bonded as at charge +1, and metals nearby trap the two further electrons. Except in Ga-rich films with no In, such forms nearly always lie over their site's form at +1 in HSE06, even with the Fermi level at the conduction edge."], "nuclei": [{"nucleus": "²H of atom 153", "is": "an H on metal", "neighbours_(and_how_many_O_each_metal_has)": "Ga at 1.54 Å (3 O); nearest O at 2.82 and 2.87 Å", "C_Q_MHz": {"r²SCAN": 0.077, "LAK": 0.081, "HSE06": 0.078}, "η": {"r²SCAN": 0.02, "LAK": 0.02, "HSE06": 0.02}}, {"nucleus": "¹⁷O of atom 145", "is": "the most changed O within 4 Å", "neighbours_(and_how_many_O_each_metal_has)": "Zn at 1.86 Å (3 O), Zn at 1.90 Å (4 O), Zn at 1.94 Å (4 O)", "from_the_defect_Å": 2.72, "in_the_perfect_film": "Zn at 1.86 Å (4 O), Zn at 1.90 Å (4 O), Zn at 1.92 Å (4 O)", "moved_from_there_Å": 0.17, "in_the_perfect_film_in_r²SCAN": {"C_Q_MHz": 4.51, "η": 0.53}, "C_Q_MHz": {"r²SCAN": 4.39, "LAK": 4.08, "HSE06": 4.48}, "η": {"r²SCAN": 0.24, "LAK": 0.27, "HSE06": 0.23}}, {"nucleus": "⁷¹Ga of atom 9", "is": "the nearest metal to an H on metal", "neighbours": "O at 1.85, 1.86 and 1.91 Å; H at 1.54 Å; nearest metal Zn at 3.01 Å", "from_the_defect_Å": 1.54, "in_the_perfect_film": "O at 1.83, 1.84, 1.89 and 1.92 Å; nearest metal Zn at 2.96 Å", "moved_from_there_Å": 0.31, "in_the_perfect_film_in_r²SCAN": {"C_Q_MHz": 20.9, "η": 0.89}, "C_Q_MHz": {"r²SCAN": -28.3, "LAK": -27.8, "HSE06": -28.9}, "η": {"r²SCAN": 0.58, "LAK": 0.6, "HSE06": 0.59}}, {"nucleus": "¹¹⁵In of atom 2", "is": "a metal with a share of the trapped electrons", "neighbours": "O at 2.14, 2.20, 2.27 and 2.35 Å; nearest metal Zn at 2.58 Å", "from_the_defect_Å": 3.4, "in_the_perfect_film": "O at 2.05, 2.13, 2.13, 2.17 and 2.19 Å; nearest metal Zn at 2.91 Å", "moved_from_there_Å": 1.28, "s_electrons_gained_in_r²SCAN": 0.21, "in_the_perfect_film_in_r²SCAN": {"C_Q_MHz": -197, "η": 0.8}, "C_Q_MHz": {"r²SCAN": 227, "LAK": 237, "HSE06": 245}, "η": {"r²SCAN": 0.39, "LAK": 0.43, "HSE06": 0.41}}, {"nucleus": "⁶⁷Zn of atom 68", "is": "a metal with a share of the trapped electrons", "neighbours": "O at 1.90, 2.06 and 2.10 Å; nearest metal In at 2.58 Å", "from_the_defect_Å": 5.87, "in_the_perfect_film": "O at 1.92, 1.96, 2.00 and 2.27 Å; nearest metal Zn at 2.83 Å", "moved_from_there_Å": 0.67, "s_electrons_gained_in_r²SCAN": 0.07, "in_the_perfect_film_in_r²SCAN": {"C_Q_MHz": 33.8, "η": 0.32}, "C_Q_MHz": {"r²SCAN": -17.9, "LAK": -17.8, "HSE06": -18.0}, "η": {"r²SCAN": 0.92, "LAK": 0.86, "HSE06": 0.78}}], "other_atoms_within_4_Å": {"columns": "the atom (and its neighbours), its distance from the defect in Å, C_Q in MHz in the perfect film in r²SCAN, the same here in r²SCAN, LAK and HSE06, and η here in r²SCAN", "rows": ["Zn 51 (3 O, was 4 O) 2.36 22.3 48.5 49.2 49.2 0.42", "O 125 (InGaZn) 2.82 4.53 4.27 3.97 4.46 0.82", "O 142 (Ga2Zn, was Ga2Zn2) 2.87 -2.02 4.18 3.91 4.37 0.44", "O 95 (Ga2Zn) 2.90 5.14 4.46 4.20 4.58 0.58", "O 119 (GaZn3) 2.96 -2.56 -1.58 -1.56 -1.59 0.14", "Zn 37 (4 O, was 5 O) 3.12 22.8 18.4 18.6 18.8 0.30", "O 87 (InGaZn) 3.13 4.05 3.92 3.65 4.09 0.77", "O 121 (InGaZn2) 3.20 -3.76 4.19 4.08 4.28 0.14", "O 104 (InZn3) 3.22 -1.93 2.64 2.45 2.65 0.46", "Ga 16 (4 O) 3.25 12.4 -11.4 -11.4 -11.8 0.80", "In 6 (5 O) 3.35 240 260 257 276 0.58", "Zn 28 (4 O) 3.37 -14.7 -14.0 -14.1 -14.7 0.57", "O 81 (In2GaZn) 3.40 5.38 4.13 3.90 4.39 0.42", "O 132 (Ga2Zn) 3.41 4.99 5.04 4.66 5.25 0.54", "O 106 (InGaZn) 3.44 5.11 5.34 4.96 5.54 0.40", "Zn 66 (4 O) 3.50 23.8 20.8 21.1 21.1 0.60", "O 115 (In2Zn2, was In2Zn) 3.67 4.59 -2.26 -2.06 -2.42 0.93", "O 83 (GaZn3) 3.86 -1.27 -0.87 -0.85 -0.86 0.79", "Zn 61 (5 O, was 4 O) 3.95 -18.8 -19.8 -20.1 -20.4 0.13", "Ga 12 (4 O) 3.96 -15.9 -18.4 -18.4 -19.3 0.64"]}, "run_times": ["r²SCAN ground state, with core levels and field gradients, in VASP, 2 runs (154 atoms): 414 to 474 s each on 16 vCPUs (AMD EPYC, Intel Xeon).", "LAK ground state, with core levels and field gradients, in VASP (154 atoms): 605 s on 16 vCPUs (AMD EPYC).", "HSE06 ground state, with core levels and field gradients, in VASP (154 atoms): 2,545 s on 16 vCPUs (AMD EPYC)."]}